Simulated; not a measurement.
{"formula": "InGa2Sb3", "space_group": "Cc", "property": "Bader charges", "method": {"name": "r²SCAN+rVV10, with Bader's analysis of the density", "program": "our DFT code", "known_error": "In our tests on over 100 crystals, our DFT code's and VASP's mean charges of an element differed by 0.01 e in the median, and by about 0.3 e at most, in perchlorates, where our DFT code's match a calculation with all the electrons."}, "notes": ["A Bader charge is not an oxidation state: in a salt it's usually smaller, and in an alloy it also counts how the atoms share the space.", "Our own script averages the atoms' charges, and gives any maximum of the density on a bond between two like atoms of a non-metal or metalloid to those atoms.", "The values leave out spin–orbit coupling.", "The remaining notes are on the crystal's structure and ground state.", "The ground state's two gaps alone don't show whether spin–orbit coupling has inverted the bands.", "With spin–orbit coupling a gap in r²SCAN+rVV10 is usually too narrow, unless the bands are inverted, so it needn't be nearer the real one than the gap without."], "caution": "The crystal's structure or ground state is in some doubt; see the notes after the results.", "values": {"mean_charges_e": {"In": 0.5, "Ga": 0.38, "Sb": -0.42}, "mean_basin_volumes_Å3": {"In": 26.9, "Ga": 20.8, "Sb": 37.9}}, "structure": {"cell": {"a": 7.64, "b": 13.249, "c": 7.629, "beta": 109.3}, "sites": [["In", "4a", 0, 0.0855, 0], ["Ga", "4a", 0.0002, 0.4168, -0.0002], ["Ga", "4a", 0.4995, 0.246, 0.9993], ["Sb", "4a", 0.3652, 0.4079, 0.1119], ["Sb", "4a", 0.3684, 0.2412, 0.6294], ["Sb", "4a", 0.3898, 0.0817, 0.1312]], "relaxed_in": "r²SCAN+rVV10", "starting_structure": "a calculated one from the Alexandria database"}, "ground_state": {"method": "r²SCAN+rVV10", "program": "our DFT code", "energy_above_hull_meV_per_atom": 7, "magnetic_order": "none"}, "notes_on_the_results": {"notes": ["The remaining notes are on the crystal's structure and ground state.", "In r²SCAN+rVV10, a gap as narrow as this crystal's is often half the real one, or less."]}, "run_times": {"this_property": ["Our DFT code, r²SCAN+rVV10 single point with Bader charges (12 atoms, 5×5×5 k-mesh): 20 s on 16 vCPUs (AMD EPYC)."]}}